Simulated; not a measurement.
{"property": "XPS core-level shifts at a defect", "host": "cuprite Cu₂O", "formula": "Cu2O", "space_group": "Pn-3m", "defect": "a vacancy of Cu", "symbol": "v_Cu(-1)", "charge": -1, "series": ["Core-level shifts of the host's atoms around native defects in cuprite Cu₂O"], "method": "Every value is calculated by DFT, and not measured, in the plane-wave PAW program VASP 6.6.1. The cell has 120 sites, on a lattice from r²SCAN in our DFT code, with one mean-value k-point, a cutoff of 410 eV, a finer grid for the density than usual and the PAW files Cu and O. The start is the lowest state of this charge in an earlier search of many sites, shapes and spins, in r²SCAN and HSE06. Its relaxation is in the meta-GGA r²SCAN, as a closed shell. That state's bonds, charges and core levels are used to choose at most three atoms, within 5.5 Å of the defect. On that structure, r²SCAN, the screened hybrid HSE06 and the GGA PBEsol give each one's binding energy as the difference of two total energies (ΔSCF), without and with a whole core hole. Its electron leaves the cell, the valence electrons relax, and the atoms and the other core electrons are held. The hole has no spin, and there is no spin–orbit coupling. Such an energy holds a constant of the PAW file, so only its shift is given, from a reference in the same supercell. Our own code aligns each cell with the perfect one by its far atoms' core levels, and takes out the potential of a charged defect's images, as Kumagai and Oba's point charges (Phys. Rev. B 89, 195205) in the crystal's calculated static permittivity. Bader charges are from critic2, with the smooth valence density summed in the whole density's basins, so they can differ from all-electron ones. The warm-ups start from neutral atoms' density, which in a charged cell draws a harmless warning from VASP's mixer (BRMIX).", "definitions": "A positive shift is to a higher binding energy. It's that between two peaks of one sample, with one Fermi level, in the limit of few defects. A defect that moves the Fermi level also moves all the peaks together, which isn't counted. A charged defect's own potential is counted, with no screening by free carriers or by a nearby defect of the other sign. The initial-state part is from the Kohn–Sham core level in the ground state, and the screening part is the rest, which is negative where the electrons screen the hole better than at the reference. The final state is the one that an SCF with a closed shell reached, and there are no satellites, widths or intensities. Few atoms lie beside a dilute defect, so a shift doesn't show that its peak could be seen. A small v is a vacancy.", "lab_check": "This method missed its lab check, whose mark was a mean miss of 25%. On 36 shifts of a host's atom with one or two known bonds changed, r²SCAN's mean miss was 0.63 eV, or 56% of the measured shifts' mean size (59% in HSE06 and 52% in PBEsol). Of the 34 that were measured at 0.3 eV or more, it gave 33 the right sign and 1 almost no shift, but it gave the smaller shift of Si–H in silicon the wrong sign. All are lines of O, C, Si, Ge or As, so no metal's line was checked, and none was measured at a lone defect in a bulk crystal. They are of the same bond at a surface, at an interface or in a film, where its strain, screening and charge differ. Our shift was too large in 13 of the 14 where our defect was charged (mostly O–H), and too small in 15 of the 22 where it was neutral. On 6 shifts between two forms of a guest, mostly in heavily doped or implanted samples, r²SCAN's mean miss was 2.55 eV (89%), with every sign right. Most of that miss is from two shifts in SiO₂ between forms of opposite charge, which it made about 2.5 times too large.", "known_error": "In our tests in r²SCAN, a cell about twice as large moved 35 shifts at 16 charged defects by a mean 0.02 eV (1.5% of their mean size) and at most 0.08, and 12 shifts at 6 neutral ones by a mean 0.04 eV (6%) and at most 0.15, at a deep defect in silicon. A cutoff of 600 eV with harder PAW files for the light elements moved 20 shifts by a mean 0.01 eV (0.7%). Like atoms' core levels in the perfect cells differ by up to 0.04 eV, and mostly by under 0.01, so a shift of under 0.1 eV means little. Searching 61 defects again, with three times the random moves, found a lower state at 7 of their 183 stable charges (4%).", "lines": [{"line": "O 1s", "atom": "O1", "which": "the O whose bonds the defect changes most, or one of several such, which is on or near a site of its own, 1.6 Å from the nearest part of the defect", "neighbours_in_r²SCAN": "3 Cu at 1.81 to 1.82 Å", "Bader_charge_in_r²SCAN_e": -1.04, "against": "the line of O in the perfect crystal", "shift_eV": {"r²SCAN": -1.81, "HSE06": -1.94, "PBEsol": -1.76}, "agreement_between_methods": "The three methods agree on the sign. They span 0.18 eV, or 10% of their mean size.", "parts_in_r²SCAN_eV": {"initial_state": -1.61, "screening": -0.2}, "alignment_and_images_included_in_r²SCAN_eV": -0.55, "reference_sites_in_r²SCAN": [{"neighbours": "4 Cu at 1.84 Å", "Bader_charge_e": -1.1}]}, {"line": "Cu 2p", "atom": "Cu14", "which": "of the Cu at and around the defect, the one with the largest initial-state shift, which is on or near a site of its own, 3.0 Å from the nearest part of the defect", "neighbours_in_r²SCAN": "2 O at 1.84 Å", "Bader_charge_in_r²SCAN_e": 0.57, "against": "the line of Cu in the perfect crystal", "shift_eV": {"r²SCAN": -0.53, "HSE06": -0.57, "PBEsol": -0.51}, "agreement_between_methods": "The three methods agree on the sign. They span 0.06 eV, or 11% of their mean size.", "parts_in_r²SCAN_eV": {"initial_state": -0.61, "screening": 0.08}, "alignment_and_images_included_in_r²SCAN_eV": -0.53, "reference_sites_in_r²SCAN": [{"neighbours": "2 O at 1.84 Å", "Bader_charge_e": 0.55}]}], "structure_in_r²SCAN": {"shape": "A 2-fold site of Cu is empty.", "largest_force_eV_per_Å": 0.03, "triplet_above_the_closed_shell_at_this_structure_and_k_point_eV": 1.02, "nearest_and_most_shifted_atoms": {"columns": "atom, x, y and z (Å from the defect's middle), Bader charge (e), and initial-state shift (eV; Cu 2p and O 1s) from its own site in the perfect crystal, or for one of the defect's own atoms from its reference", "rows": ["O1 -0.943 0.945 -0.962 -1.04 -1.61", "O2 0.947 -0.946 0.964 -1.04 -1.61", "Cu3 -2.045 2.044 -0.028 +0.53 -0.57", "Cu4 2.045 -2.049 0.031 +0.53 -0.56", "Cu5 -2.053 0.020 -2.060 +0.53 -0.56", "Cu6 -0.019 2.053 -2.063 +0.53 -0.55", "Cu7 2.058 -0.021 2.060 +0.53 -0.56", "Cu8 0.022 -2.053 2.065 +0.53 -0.55", "Cu9 -2.138 -0.001 2.142 +0.57 -0.61", "Cu10 2.138 0.004 -2.146 +0.57 -0.61", "Cu11 -0.004 -2.142 -2.144 +0.57 -0.61", "Cu12 2.148 2.139 -0.001 +0.57 -0.61", "Cu13 0.006 2.144 2.146 +0.57 -0.61", "Cu14 -2.147 -2.142 0.003 +0.57 -0.61", "O15 -1.065 1.068 3.183 -1.10 -0.47", "O16 1.076 3.182 1.069 -1.10 -0.47"]}, "primitive_cell_Å": ["4.2470 0.0000 0.0000", "0.0000 4.2470 0.0000", "0.0000 0.0000 4.2470"], "supercell_matrix": [[-2, 1, 2], [2, -2, 1], [2, 1, 2]], "nearest_image_Å": 12.7}, "run_times": ["r²SCAN relaxation in VASP, with core levels and a triplet's single point (119 atoms): 1,462 s on 16 vCPUs (AMD EPYC).", "r²SCAN relaxation of the perfect cell in VASP, with core levels (120 atoms): 454 s on 16 vCPUs (AMD EPYC).", "r²SCAN single point in VASP, and its Bader charges in critic2, 2 runs (119 to 120 atoms): 444 to 458 s each on 16 vCPUs (AMD EPYC, Intel Xeon).", "r²SCAN single points without a core hole and with each, in VASP, from a semilocal warm-up, 3 runs (119 to 120 atoms): 741 to 1,237 s each on 16 vCPUs (AMD EPYC).", "HSE06 single point without a core hole, in VASP, from a semilocal warm-up, 2 runs (119 to 120 atoms): 2,066 to 2,070 s each on 16 vCPUs (AMD EPYC).", "HSE06 single point with a core hole, in VASP, from a semilocal warm-up, 4 runs (119 to 120 atoms): 1,105 to 2,310 s each on 16 vCPUs (AMD EPYC, Intel Xeon).", "PBEsol single points without a core hole and with each, in VASP, from a semilocal warm-up, 3 runs (119 to 120 atoms): 308 to 372 s each on 16 vCPUs (AMD EPYC, Intel Xeon).", "PBEsol single point without a core hole, in VASP, from a semilocal warm-up (120 atoms): 175 s on 16 vCPUs (AMD EPYC)."]}